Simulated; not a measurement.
{"formula": "BeSe", "space_group": "F-43m", "property": "point defect", "of": {"defect": "interstitial Se"}, "method": {"name": "HSE06 supercell at one k-point, with the atoms held where r²SCAN left them after a search in PBEsol, and corrected for its size", "program": "VASP 6.6.1, with our DFT code for the band gap and the permittivities, and pydefect 0.10.1 for the correction", "known_error": "This sort of defect wasn't checked systematically, but donors' levels deeper than 0.1 eV were 0.3 eV from measured ones on average, and anion vacancies' 0.5 eV."}, "notes": ["Each charge's spin was chosen in PBEsol, at a k-point that splits degenerate levels, so a higher one may be the true one. Only the nearest neighbours are listed, so longer bonds may be left out.", "The remaining notes are on the crystal's structure and ground state.", "The gap in r²SCAN is typically 20 to 30% too narrow, by our tests."], "caution": "Some of these results are doubtful; see the notes after them.", "values": {"host_band_gap_eV": 3.49, "stable_charges": [2, 1, 0], "transition_levels": [{"charges": "+2/+1", "above_valence_band_eV": 0.32, "below_conduction_band_eV": 3.18}, {"charges": "+1/0", "above_valence_band_eV": 0.54, "below_conduction_band_eV": 2.96}]}, "structure": {"cell": {"a": 5.162}, "sites": [["Be", "4a", 0, 0, 0], ["Se", "4c", 0.25, 0.25, 0.25]], "relaxed_in": "r²SCAN", "starting_structure": "a calculated one from the Materials Project"}, "ground_state": {"method": "r²SCAN", "program": "our DFT code", "energy_above_hull_meV_per_atom": 0, "magnetic_order": "none"}, "notes_on_the_results": {"notes": ["Charges from +2 to −2 were calculated, in a supercell of 54 atoms whose images lie 11.0 Å apart. There, at one mean-value k-point, away from Γ, VASP relaxed 19 defect structures with PBEsol, and then, with r²SCAN, the best at each charge that the defect held. A relaxation stops, often at its first step in the second functional, once it is predicted to gain under 4 meV more in the first or 8 meV in the second, and that gain is counted. One that runs out of steps may have up to 50 meV left. The size correction (after Kumagai and Oba) uses a static permittivity of 7.5.", "VASP then ran HSE06 on three of the defect's structures and on the perfect cell, with the atoms held. Those are the states that were stable in r²SCAN or might become so, and the hybrid hasn't tested any other charge. The valence-band top is the perfect cell's highest level, moved by r²SCAN's step from its k-point to the true top, and the gap of 3.5 eV is HSE06's by our DFT code.", "As the Fermi level rises through the gap, the defect's charge goes from +2 to +1, then 0. (+2/+1) lies 0.32 eV above the valence-band top and 3.18 eV below the conduction-band bottom. (+1/0) lies 0.54 eV above the valence-band top and 2.96 eV below the conduction-band bottom. No negative state was found to be stable in the gap.", "Counting from the valence-band top, the study from r²SCAN's energies, in the same gap, has (+2/+1) at 0.30 eV; (+1/0) at 0.58 eV.", "At a charge of 0, it has 3 Be at 2.04 to 2.41 Å and 1 Se at 2.34 Å, and one Se atom has moved 1.2 Å away from it. At a charge of +1, with one unpaired electron and 65% of the atoms' spin on two Se, it has 2 Be at 2.08 to 2.53 Å and 1 Se at 2.29 Å, and one Se atom has moved 1.2 Å away from it. At a charge of +2, it has 1 Be at 2.05 Å and 2 Se at 2.38 Å, and one Be atom has moved 1.2 Å away from it.", "The charge +1 is stable by only 0.11 eV, which is within this method's error, so it may not be stable at all. HSE06 often makes so wide a gap too narrow, by a few tenths of an eV or, in the widest, by over 2 eV, so levels may lie further from one edge or both than is given, and one just inside the true gap may be missed."]}, "run_times": {"this_property": ["Our DFT code, r²SCAN single point (2 atoms, 7×7×7 k-mesh): 6 s on 4 vCPUs (Intel Xeon).", "Our DFT code, HSE06 single point with band energies (2 atoms, 5×5×5 k-mesh, bands at 2 k-points): 7 s on 16 vCPUs (Intel Xeon).", "Our DFT code, r²SCAN single point with band energies (2 atoms, 8×8×8 k-mesh, bands at 4 k-points): 5 s on 4 vCPUs (Intel Xeon).", "Our DFT code, r²SCAN DFPT Γ-point phonons, permittivity and Born charges with their ground state (2 atoms, 7×7×7 k-mesh, 7×7×7 k-mesh for the density and further k-points of its own for the field's response): 4 s on 4 vCPUs (AMD EPYC).", "pydefect, finite-size charge corrections, 19 runs: 1 to 3 s each on 4 vCPUs (AMD EPYC), summing to 38 s.", "Its runs, timed or not, include those on the perfect crystal, and the semilocal search for the defect's structures."]}}